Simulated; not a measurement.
{"material": "amorphous SiO₂/largely crystalline HfO₂ with an oxide layer of 75% Sm and 25% Al", "family": "dipole layers between amorphous silica and largely crystalline hafnia", "design": {"dopant": "Sm", "codopant": "Al", "share": 25}, "added_cations_1e14_per_cm2": {"Al": 1.81, "Sm": 5.44}, "method": "Learned potentials made this structure. NEP89 quenched the two films, and PET-MAD relaxed them, and then, with every mass set to 25 u, melted the middle of the stack at 5000 K, held it at 3200 K for 4.5 ps, cooled it to 1400 K in 9 ps and then to 100 K, and relaxed it. r²SCAN in our DFT code at 500 eV (PAW, Γ point, dipole correction) then relaxed it for up to 12 steps, towards 0.12 eV/Å. Atoms tagged 0 stayed where the potentials put them, and those tagged 2 moved as one body. The undoped stacks' and crystalline oxides' values were calculated beforehand in our DFT code, with the same PAW files. A threshold shift is the vacuum step of a blank, which is the same stack with a layer of HfO₂, less this stack's. The learned potential is poor for open 4f shells, so it melted Y in place of Sm, and only the DFT relaxation tells the two apart. There Sm is trivalent, with its 4f electrons held in the core, so their levels are left out of the gap.", "check_against_measurements": "This method missed its check: for six elements, differences between mean shifts were 0.32 V off, where 0.25 was allowed and predicting no change gives 0.44. That supports a large change's direction, and not its size. The other quantities are unchecked. Measured with Al alone, in other stacks: +40 mV for each 10¹⁴/cm² (Suarez-Segovia et al., IEEE Electron Device Letters), and +0.12 V for 0.56 nm of its oxide (Zheng et al., IEEE Transactions on Electron Devices, 2022). No measured shift was compared for Sm.", "limits": "There is no silicon channel, gate metal or fixed charge, and the layer was put at the interface by hand. The potentials have no explicit long-range electrostatics. PET-MAD's energies favour large dipoles more than r²SCAN's do, so it probably exaggerates differences between layers. The slab's free faces can set its gap. The melt's height is fixed by an assumed volume for each oxide, which the added thickness mostly repeats.", "note": "This is one small glass. Its step scatters from glass to glass by 0.6 to 1.2 V, depending on the layer, so only the mean of many is a prediction. A state's shares are as our DFT code divides it among the atoms, and another division would give other shares.", "caution": "Some of these results are doubtful; see the notes after them.", "zero_of_the_shifts": "The blank only adds HfO₂ to HfO₂, which should shift nothing, yet its vacuum step lies 0.26 ± 0.05 V from that of the stack with no layer, for an unknown cause. So the zero of these shifts is unsure by about that much, and those from the blank were mostly more negative than the measured ones.", "threshold_shift_of_all_cells_V": {"mean": -0.41, "standard_error": 0.08, "cells": 128, "mean_from_the_stack_with_no_layer": -0.145}, "r2SCAN": {"vacuum_step_hafnia_less_silica_eV": 0.15, "slab_gap_eV": 3.998, "highest_filled_state_shares": {"Si": 0.0, "O": 0.95, "Hf": 0.04, "Sm": 0.01, "Al": 0.0}, "lowest_empty_state_shares": {"Si": 0.25, "O": 0.7, "Hf": 0.01, "Sm": 0.03, "Al": 0.01}, "threshold_shift_V": -1.676, "largest_force_left_eV_per_angstrom": 0.117, "dopants": {"Al": {"effective_coordination_number": 3.95, "oxygen_bond_angstrom": 1.779, "share_of_its_oxygens_on_Si": 0.38, "share_of_its_oxygens_on_Hf": 0.62}, "Sm": {"effective_coordination_number": 5.42, "oxygen_bond_angstrom": 2.329, "share_of_its_oxygens_on_Si": 0.36, "share_of_its_oxygens_on_Hf": 0.68}}, "Si_O_Si_bridges": 42, "oxygens_on_one_Si": 12, "O_O_bonds": 0}, "structure_from_the_learned_potentials": {"cell_angstrom": [10.5, 10.5, 29.0], "elements": "Si Si O O Si O Si O Si Si O O O O O O Si O O Si O O Si O O O O O Si O O O O Si O O Si Si O O Si O Si Si O O Si Si O O O O O O Si O O O O O O O Si O O Si O Si Si O O Si O O O Hf Hf O Hf Hf O Hf Hf O O O O O O Hf O O O O O O O O O Hf Hf O O O Hf Hf O O O Hf O O O O Hf O Hf O O Hf Hf O Hf Hf Hf Hf O O O O O Hf O Hf O O O O O Hf O O O Hf Sm Sm O O O Sm O Sm O O Al O O O O O O Sm Sm Al", "tags": "10101111000111100010000110110000000110011110001110101001110001100001000111221222111212212211122122212112111212222121112212112121112222112121112211111111111111111111", "positions_angstrom": [[9.524, 3.091, 11.2], [3.743, 7.962, 6.048], [7.679, 8.742, 12.257], [6.683, 7.696, 7.943], [9.255, 8.476, 11.914], [1.234, 7.808, 9.392], [6.365, 9.694, 11.906], [2.729, 5.639, 9.117], [7.82, 4.75, 7.101], [2.595, 2.684, 7.378], [5.491, 1.182, 6.215], [1.864, 10.434, 13.819], [7.756, 5.291, 12.757], [5.182, 8.976, 12.648], [6.126, 9.93, 10.306], [7.615, 5.301, 8.62], [2.109, 6.927, 8.358], [10.08, 1.79, 8.214], [6.819, 6.444, 10.48], [6.416, 6.373, 8.828], [4.412, 10.348, 8.177], [3.906, 3.559, 7.697], [4.159, 0.345, 6.64], [6.684, 0.562, 12.716], [9.318, 6.896, 11.544], [9.396, 4.462, 6.938], [5.729, 2.914, 12.125], [4.366, 1.352, 10.434], [6.806, 7.455, 6.332], [1.114, 6.364, 7.226], [6.284, 1.548, 8.711], [2.072, 2.208, 8.814], [2.573, 7.153, 5.196], [4.028, 4.717, 8.818], [5.128, 5.672, 8.165], [0.221, 2.109, 10.644], [0.03, 8.881, 9.192], [6.64, 1.864, 7.146], [7.368, 5.939, 6.076], [5.886, 5.755, 15.673], [0.341, 10.015, 14.285], [10.16, 9.005, 13.148], [7.053, 2.102, 12.536], [9.496, 8.738, 6.404], [3.752, 9.564, 5.748], [1.523, 3.654, 6.704], [7.195, 5.959, 19.391], [0.731, 1.419, 9.246], [4.466, 4.039, 10.204], [0.493, 5.216, 5.008], [9.023, 4.508, 10.566], [6.892, 3.44, 6.869], [10.137, 3.513, 12.665], [9.544, 8.254, 7.965], [1.056, 6.641, 5.634], [9.644, 9.175, 10.51], [0.853, 10.31, 9.092], [10.093, 0.993, 14.261], [3.296, 7.754, 7.613], [2.926, 1.389, 6.487], [8.011, 1.134, 6.748], [4.262, 7.356, 14.311], [4.359, 2.781, 11.242], [10.473, 7.84, 5.451], [5.292, 7.533, 5.716], [9.605, 1.288, 6.72], [10.063, 10.273, 6.338], [5.276, 0.5, 9.412], [0.107, 3.94, 6.0], [7.954, 8.522, 5.861], [10.096, 2.412, 5.612], [8.171, 5.769, 11.232], [0.242, 0.135, 18.396], [8.583, 9.011, 19.278], [1.781, 3.977, 22.175], [8.501, 0.476, 23.556], [6.693, 2.413, 18.554], [4.5, 7.481, 21.981], [3.254, 0.478, 23.566], [5.915, 2.227, 22.456], [5.968, 9.02, 15.59], [3.667, 2.294, 16.526], [4.111, 6.722, 16.189], [9.752, 3.98, 21.97], [0.269, 2.444, 20.21], [9.751, 0.479, 21.974], [4.55, 2.231, 23.932], [3.014, 8.618, 16.274], [4.5, 0.482, 21.978], [0.668, 5.728, 22.456], [4.834, 3.339, 17.947], [5.663, 0.598, 18.093], [8.34, 1.799, 19.465], [9.749, 7.479, 21.971], [1.78, 7.48, 22.176], [4.781, 7.23, 18.009], [9.798, 2.23, 23.93], [7.358, 9.229, 23.98], [7.358, 5.724, 23.985], [8.948, 1.933, 15.795], [5.915, 9.228, 22.458], [9.429, 4.156, 15.237], [2.317, 3.509, 18.034], [2.108, 2.228, 23.992], [9.979, 7.47, 19.829], [9.434, 0.149, 19.901], [7.365, 4.364, 18.955], [2.109, 9.228, 23.991], [0.401, 9.157, 20.453], [3.253, 7.478, 23.568], [7.03, 0.478, 22.164], [4.5, 3.985, 21.981], [1.78, 0.478, 22.178], [5.469, 9.171, 20.365], [0.667, 2.228, 22.46], [5.511, 2.25, 20.271], [3.808, 3.697, 19.696], [8.49, 6.012, 20.358], [9.799, 9.224, 23.931], [8.504, 7.474, 23.557], [9.549, 4.222, 19.832], [7.357, 2.225, 23.979], [4.419, 0.241, 19.77], [4.194, 7.395, 19.798], [0.666, 9.227, 22.459], [1.286, 1.87, 18.566], [7.03, 3.978, 22.166], [4.863, 1.024, 15.535], [7.758, 2.68, 13.891], [8.334, 7.085, 15.429], [7.027, 7.476, 22.172], [3.253, 3.978, 23.567], [9.799, 5.725, 23.927], [8.503, 3.975, 23.555], [0.437, 5.674, 20.336], [0.242, 9.417, 15.79], [4.55, 5.729, 23.942], [2.609, 0.796, 17.32], [2.107, 5.728, 23.987], [1.698, 9.258, 17.544], [9.844, 4.842, 18.011], [2.956, 1.802, 19.876], [4.552, 9.23, 23.937], [5.913, 5.726, 22.464], [8.788, 8.571, 16.865], [6.471, 7.324, 14.18], [2.336, 2.925, 15.227], [2.522, 5.69, 16.218], [3.053, 2.784, 12.14], [0.904, 4.453, 16.513], [3.079, 9.227, 19.187], [1.496, 2.181, 13.392], [0.29, 7.84, 17.993], [8.19, 2.194, 11.364], [8.774, 4.141, 13.644], [10.491, 2.325, 16.966], [3.3, 5.587, 19.872], [7.433, 2.882, 16.725], [7.942, 0.244, 16.384], [7.594, 6.835, 18.103], [5.857, 6.078, 20.261], [7.784, 5.211, 16.578], [3.937, 9.477, 14.426], [6.134, 0.059, 16.386]]}, "structure_after_r2SCAN": {"cell_angstrom": [10.5, 10.5, 29.0], "elements": "Si Si O O Si O Si O Si Si O O O O O O Si O O Si O O Si O O O O O Si O O O O Si O O Si Si O O Si O Si Si O O Si Si O O O O O O Si O O O O O O O Si O O Si O Si Si O O Si O O O Hf Hf O Hf Hf O Hf Hf O O O O O O Hf O O O O O O O O O Hf Hf O O O Hf Hf O O O Hf O O O O Hf O Hf O O Hf Hf O Hf Hf Hf Hf O O O O O Hf O Hf O O O O O Hf O O O Hf Sm Sm O O O Sm O Sm O O Al O O O O O O Sm Sm Al", "tags": "10101111000111100010000110110000000110011110001110101001110001100001000111221222111212212211122122212112111212222121112212112121112222112121112211111111111111111111", "positions_angstrom": [[9.315, 2.96, 11.222], [3.743, 7.962, 6.048], [7.476, 8.602, 12.124], [6.683, 7.696, 7.943], [9.049, 8.317, 11.86], [1.236, 7.815, 9.385], [6.156, 9.532, 11.854], [2.727, 5.638, 9.1], [7.82, 4.75, 7.101], [2.595, 2.684, 7.378], [5.491, 1.182, 6.215], [1.424, 10.293, 13.805], [7.514, 5.144, 12.72], [4.949, 8.765, 12.51], [6.027, 9.869, 10.26], [7.615, 5.301, 8.62], [2.109, 6.927, 8.358], [10.08, 1.79, 8.214], [6.676, 6.366, 10.476], [6.416, 6.373, 8.828], [4.412, 10.348, 8.177], [3.906, 3.559, 7.697], [4.159, 0.345, 6.64], [6.412, 0.397, 12.695], [9.15, 6.739, 11.502], [9.396, 4.462, 6.938], [5.581, 2.822, 12.084], [4.284, 1.321, 10.383], [6.806, 7.455, 6.332], [1.114, 6.364, 7.226], [6.284, 1.548, 8.711], [2.072, 2.208, 8.814], [2.573, 7.153, 5.196], [4.028, 4.717, 8.818], [5.128, 5.672, 8.165], [0.109, 2.104, 10.653], [0.006, 8.861, 9.221], [6.64, 1.864, 7.146], [7.368, 5.939, 6.076], [5.25, 5.433, 15.511], [-0.082, 9.849, 14.29], [9.863, 8.789, 13.152], [6.837, 1.92, 12.498], [9.496, 8.738, 6.404], [3.752, 9.564, 5.748], [1.523, 3.654, 6.704], [6.497, 5.538, 19.416], [0.712, 1.435, 9.274], [4.374, 4.01, 10.212], [0.493, 5.216, 5.008], [8.795, 4.343, 10.557], [6.892, 3.44, 6.869], [9.833, 3.409, 12.707], [9.544, 8.254, 7.965], [1.056, 6.641, 5.634], [9.566, 9.047, 10.511], [0.795, 10.315, 9.182], [9.623, 0.782, 14.251], [3.296, 7.754, 7.613], [2.926, 1.389, 6.487], [8.011, 1.134, 6.748], [3.735, 7.119, 14.137], [4.205, 2.729, 11.219], [10.473, 7.84, 5.451], [5.292, 7.533, 5.716], [9.605, 1.288, 6.72], [10.063, 10.273, 6.338], [5.252, 0.502, 9.404], [0.107, 3.94, 6.0], [7.954, 8.522, 5.861], [10.096, 2.412, 5.612], [7.995, 5.626, 11.23], [-0.343, -0.269, 18.367], [7.921, 8.656, 19.186], [1.035, 3.542, 22.136], [7.754, 0.041, 23.518], [6.067, 2.0, 18.544], [3.753, 7.047, 21.943], [2.508, 0.043, 23.528], [5.168, 1.793, 22.417], [5.518, 8.683, 15.573], [3.132, 1.911, 16.595], [3.55, 6.496, 16.052], [9.005, 3.545, 21.932], [-0.389, 1.993, 20.196], [9.004, 0.044, 21.936], [3.804, 1.796, 23.894], [2.497, 8.37, 16.186], [3.753, 0.047, 21.94], [-0.079, 5.293, 22.418], [4.247, 2.983, 17.961], [5.054, 0.211, 18.037], [7.734, 1.451, 19.444], [9.002, 7.044, 21.933], [1.034, 7.045, 22.138], [4.096, 6.792, 17.96], [9.052, 1.796, 23.892], [6.612, 8.794, 23.942], [6.611, 5.289, 23.947], [8.433, 1.666, 15.781], [5.168, 8.793, 22.42], [8.963, 3.882, 15.316], [1.746, 3.125, 18.075], [1.361, 1.794, 23.953], [9.259, 7.004, 19.768], [8.817, -0.262, 19.855], [6.671, 3.942, 18.973], [1.362, 8.794, 23.952], [-0.329, 8.696, 20.41], [2.506, 7.043, 23.53], [6.283, 0.043, 22.126], [3.754, 3.551, 21.942], [1.033, 0.043, 22.14], [4.764, 8.753, 20.318], [-0.079, 1.793, 22.421], [4.869, 1.8, 20.24], [3.173, 3.331, 19.718], [7.762, 5.558, 20.405], [9.053, 8.79, 23.892], [7.757, 7.04, 23.519], [8.791, 3.745, 19.832], [6.61, 1.791, 23.941], [3.752, -0.158, 19.736], [3.483, 6.985, 19.745], [-0.08, 8.792, 22.421], [0.679, 1.477, 18.575], [6.284, 3.543, 22.127], [4.347, 0.717, 15.505], [7.441, 2.523, 13.87], [7.803, 6.669, 15.364], [6.28, 7.041, 22.134], [2.506, 3.543, 23.529], [9.052, 5.291, 23.889], [7.756, 3.541, 23.517], [-0.292, 5.245, 20.319], [-0.229, 9.179, 15.756], [3.803, 5.294, 23.904], [2.045, 0.417, 17.353], [1.36, 5.294, 23.949], [1.112, 8.878, 17.48], [9.116, 4.541, 18.087], [2.325, 1.422, 19.893], [3.805, 8.796, 23.898], [5.166, 5.291, 22.425], [8.181, 8.263, 16.801], [5.983, 6.957, 13.995], [1.887, 2.67, 15.303], [1.96, 5.493, 16.024], [2.885, 2.676, 12.089], [0.347, 4.276, 16.67], [2.407, 8.811, 19.156], [1.205, 2.061, 13.355], [-0.302, 7.432, 17.943], [8.035, 1.979, 11.37], [8.456, 3.992, 13.69], [9.91, 2.018, 17.018], [2.572, 5.201, 19.832], [6.832, 2.487, 16.704], [7.41, -0.036, 16.309], [6.929, 6.452, 18.163], [5.118, 5.618, 20.225], [7.116, 4.828, 16.576], [3.484, 9.264, 14.282], [5.61, -0.255, 16.345]]}, "notes_on_the_results": {"known_limit": "Where our DFT code holds a lanthanide's 4f shell in the core, it uses pslibrary's PAW files with an added f projector. That projector was set by agreement with VASP, so a repeat in VASP isn't wholly independent. "}, "run_times": ["melt and quench of 2 cells with the learned potential PET-MAD, 64 runs (164 atoms): 2,030 to 4,439 s each on 4 vCPUs (AMD EPYC, Intel Xeon).", "r²SCAN relaxation in our DFT code, 128 runs (164 atoms): 111 to 1,265 s each on 16 vCPUs (AMD EPYC, Intel Xeon).", "HSE06 single point in our DFT code, 4 runs (164 atoms): 467 to 897 s each on 16 vCPUs (AMD EPYC, Intel Xeon)."]}